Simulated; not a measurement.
{"formula": "Sc2NiGe2", "space_group": "P4/mbm", "property": "relaxed structure and formation energy", "method": {"name": "r²SCAN", "program": "dft", "known_error": "On alloys and other crystals with few anions or none in our tests, it missed measured formation enthalpies by 0.05 eV per atom and volumes by 1.5% on average. Its competing phases and elements may have used any of our builds. Put on one zero, their energies agreed within 0.13 meV per atom in nine of ten, but about one magnetic run in fifty ended in another state."}, "notes": ["A learned potential took the relaxation's first steps, and DFT finished it. No distortion of lower symmetry was looked for, except any that an order of spins or orbitals brings, so the crystal may be unstable against one.", "The hull is built from a list of measured and predicted phases of these elements, in the same method. Most of those were relaxed by a learned potential and then loosely by DFT, which in a few left the potential's cell as it was.", "In our tests the cohesive energies of 22 transition metals missed by 0.4 eV per atom on average, and a compound carries its elements' errors in proportion.", "The states at the Fermi level are averaged over about 0.1 eV.", "The formation energy is relative to hcp Sc (ferromagnetic in r²SCAN, unlike the real metal; the moments lower that metal by about 40 meV per Sc atom), ferromagnetic fcc Ni and diamond Ge."], "values": {"formation_energy_eV_per_atom": -0.774, "energy_above_hull_meV_per_atom": 93, "cohesive_energy_eV_per_atom": 4.87, "band_gap_eV": 0.0, "states_at_fermi_level_per_eV_per_atom": 0.45, "unenhanced_sommerfeld_coefficient_mJ_per_K2_per_mol_of_atoms": 1.07, "density_g_per_cm3": 5.8, "volume_Å3_per_atom": 16.83, "magnetic_order": "none", "dimensions_of_bonding": 3, "is_polar": false, "nearest_neighbours_Å": {"Ni–Ge": 2.43, "Sc–Ge": 2.69}, "neighbours": {"Sc": "6 Ge (2 at 2.69 and 4 at 2.89 Å), 5 Sc (1 at 3.04 and 4 at 3.32 Å) and 4 Ni at 3.15 Å", "Ni": "4 Ge at 2.43 Å and 8 Sc at 3.15 Å [cuboctahedron]", "Ge": "2 Ni at 2.43 Å, 1 Ge at 2.56 Å and 6 Sc (2 at 2.69 and 4 at 2.89 Å)"}, "lowest_mixture_of_other_formulas": [{"formula": "ScNiGe", "space_group": "Pnma", "share_of_atoms": 0.6, "formation_energy_eV_per_atom": -0.849, "structure_is_from": "the Materials Project"}, {"formula": "ScGe", "space_group": "Cmcm", "share_of_atoms": 0.4, "formation_energy_eV_per_atom": -0.895, "structure_is_from": "the Materials Project"}], "energy_above_that_mixture_meV_per_atom": 93}, "structure": {"cell": {"a": 6.326, "c": 4.205}, "sites": [["Sc", "4g", 0.1699, 0.6699, 0], ["Ni", "2b", 0, 0, 0.5], ["Ge", "4h", 0.3572, 0.8572, 0.5]], "relaxed_in": "r²SCAN", "before_relaxation": {"source": "a calculated one from the Alexandria database", "space_group": "P4/mbm", "cell": {"a": 6.369, "c": 4.229}, "sites": [["Sc", "4g", 0.1695, 0.6695, 0], ["Ni", "2b", 0, 0, 0.5], ["Ge", "4h", 0.3568, 0.8568, 0.5]]}}, "notes_on_the_results": {"notes": ["Another structure of this formula, one from OQMD in space group C2/m, lies 80 meV per atom below the crystal. That structure has a formation energy of −0.854 eV per atom and 17.0 Å³ per atom, and is listed with 10 atoms in its primitive cell. On its own mesh of k-points, that structure's gap is zero in r²SCAN.", "No lower state came from starting with parallel or opposed spins."]}, "run_times": {"relaxation_and_ground_state": ["The learned potential PET-OMat, first guess at the structure, which DFT may not use (10 atoms): 14 s on 4 vCPUs (AMD EPYC).", "r²SCAN single point, 10 runs: from 10 s (10 atoms, 180 k-points, light settings) to 48 s (20 atoms, 96 k-points, spin-polarised, light settings) on 4 vCPUs (Intel Xeon), summing to 3.9 min.", "r²SCAN single point, 2 runs (20 atoms, spin-polarised, light settings): 13 s (90 k-points) and 13 s (96 k-points) on 16 vCPUs (Intel Xeon).", "r²SCAN relaxation (10 atoms, 216 k-points, 4 steps): 24 s on 4 vCPUs (Intel Xeon).", "r²SCAN single point with band energies (10 atoms, 300 k-points, bands at 153 k-points): 12 s on 16 vCPUs (Intel Xeon).", "Together these used 28 vCPU-minutes."]}}